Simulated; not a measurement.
{"formula": "Os2O3F7", "space_group": "P2_1/c", "property": "electric field gradients and quadrupole couplings", "method": {"name": "r²SCAN+rVV10", "program": "dft", "known_error": "These runs use the DFT code's usual PAW data, as the ground state did."}, "notes": ["The gradients are for atoms at rest. Vzz is the tensor's principal value of largest size. A coupling is the size of eQVzz/h, for the isotope's tabulated quadrupole moment Q (Stone, IAEA, INDC(NDS)-0833, 2021). A site's number counts its element's sites in the structure's order.", "Spin–orbit coupling is left out, which can move the gradients at and beside Os. In our tests it moved some heavy elements' by next to nothing, and Bi's in Bi₂Se₃ by over half.", "The gradients are those of the magnetic state, whose order, uneven filling of the orbitals or slight distortion can give a site a gradient or an asymmetry that the structure's symmetry forbids. Where it makes a site's atoms differ, the largest is given. An NQR line leaves out the hyperfine field of that order, which would split it.", "The gradient at Os depends on how its open d shell is filled, which spin–orbit coupling, left out here, can change. In our tests on four salts of Fe with nearly degenerate d orbitals, the splittings were mostly 1.6 to 3 times too large.", "The remaining notes are on the crystal's structure and ground state.", "Without a U, the gap in r²SCAN+rVV10 of a compound with moments on an open d shell can be several times too narrow.", "With spin–orbit coupling a gap in r²SCAN+rVV10 is usually too narrow, so it needn't be nearer the real one than the gap without.", "The magnetic orders were compared without spin–orbit coupling, which is strong on Os, and can change which is lowest.", "r²SCAN+rVV10 can choose the wrong magnetic order, or give one to a crystal that really has none."], "caution": "The crystal's structure or ground state is in some doubt; see the notes after the results.", "structure": {"cell": {"a": 5.348, "b": 9.771, "c": 12.049, "beta": 99.06}, "sites": [["Os", "4e", 0.0048, 0.2475, 0.0001], ["Os", "4e", 0.3542, 0.509, 0.2216], ["O", "4e", 0.4047, 0.0771, 0.8434], ["O", "4e", 0.4561, 0.5708, 0.8566], ["O", "4e", 0.4975, 0.6601, 0.2514], ["F", "4e", 0.023, 0.563, 0.2299], ["F", "4e", 0.0941, 0.6678, 0.6394], ["F", "4e", 0.0959, 0.1596, 0.6452], ["F", "4e", 0.1996, 0.5911, 0.053], ["F", "4e", 0.1946, 0.0972, 0.0543], ["F", "4e", 0.2765, 0.6752, 0.4463], ["F", "4e", 0.2833, 0.1722, 0.4501]], "relaxed_in": "r²SCAN+rVV10", "starting_structure": "a measured one from the Crystallography Open Database"}, "values": {"sites": {"Os1": {"Vzz_1e21_V_per_m2": -22.2, "asymmetry": 0.07, "Vzz_axis": "towards a neighbouring F", "isotope": "189Os", "quadrupole_coupling_size_MHz": 461, "highest_NQR_line_MHz": 231}, "Os2": {"Vzz_1e21_V_per_m2": -43.4, "asymmetry": 0.37, "Vzz_axis": "at 84° to its shortest bond (to O)", "isotope": "189Os", "quadrupole_coupling_size_MHz": 902, "highest_NQR_line_MHz": 461}, "O1": {"Vzz_1e21_V_per_m2": -4.57, "asymmetry": 0.51, "isotope": "17O", "quadrupole_coupling_size_MHz": 2.83, "highest_NQR_line_MHz": 0.811}, "O2": {"Vzz_1e21_V_per_m2": 4.63, "asymmetry": 0.23, "isotope": "17O", "quadrupole_coupling_size_MHz": 2.87, "highest_NQR_line_MHz": 0.852}, "O3": {"Vzz_1e21_V_per_m2": -4.85, "asymmetry": 0.46, "isotope": "17O", "quadrupole_coupling_size_MHz": 3.0, "highest_NQR_line_MHz": 0.866}, "F1": {"Vzz_1e21_V_per_m2": 15.2, "asymmetry": 0.1}, "F2": {"Vzz_1e21_V_per_m2": 15.6, "asymmetry": 0.15}, "F3": {"Vzz_1e21_V_per_m2": 15.5, "asymmetry": 0.29}, "F4": {"Vzz_1e21_V_per_m2": 15.1, "asymmetry": 0.36}, "F5": {"Vzz_1e21_V_per_m2": 15.7, "asymmetry": 0.16}, "F6": {"Vzz_1e21_V_per_m2": 13.1, "asymmetry": 0.04}, "F7": {"Vzz_1e21_V_per_m2": 13.1, "asymmetry": 0.05}}}, "ground_state": {"method": "r²SCAN+rVV10", "program": "dft", "energy_above_hull_meV_per_atom": 7, "magnetic_order": "ferrimagnetic", "kind_of_order_is_decided_in_this_method": false}, "notes_on_the_results": {"notes": ["By Löwdin's projections in the DFT code, Os1's d orbitals hold 5.36 electrons, and dxy + dx²−y² − (dxz + dyz)/2 − dz² is −0.05, with z along the axis of Vzz; Os2's d orbitals hold 5.32 electrons, and dxy + dx²−y² − (dxz + dyz)/2 − dz² is +0.03, with z along the axis of Vzz. These counts move charge from anions to cations, so they compare only between sites with like neighbours, and to about 0.03 electron. A positive imbalance makes Vzz more positive, but uneven p orbitals, which aren't counted, often outweigh it.", "We haven't compared a gradient at Os1 and Os2 with measurement, so the known error doesn't cover it.", "The remaining notes are on the crystal's structure and ground state.", "The magnetic order is undecided, since the lowest states are too close to rank with confidence.", "The gap depends on the order: in r²SCAN+rVV10 and on the same k-points, another state, with opposed spins and no net moment, has a gap that is 0.11 eV wider.", "The ground state's band edges weren't searched for again with spin–orbit coupling, so its gap with that may be too wide."]}, "run_times": {"this_property": ["r²SCAN+rVV10 single point with electric field gradients (48 atoms, 72 k-points, spin-polarised): 2.6 min on 16 vCPUs (Intel Xeon).", "r²SCAN+rVV10 single point (48 atoms, 72 k-points, spin-polarised): 4.3 min on 16 vCPUs (Intel Xeon).", "Together these used 1.8 vCPU-hours."]}}